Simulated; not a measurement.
{"formula": "Ba6SrCa2", "space_group": "Fmmm", "property": "relaxed structure and formation energy", "method": {"name": "r²SCAN", "program": "dft", "known_error": "On alloys and other crystals with few anions or none in our tests, it missed measured formation enthalpies by 0.05 eV per atom and volumes by 1.5% on average. Its competing phases and elements may have used any of our builds. Put on one zero, their energies agreed within 0.13 meV per atom in nine of ten, but about one magnetic run in fifty ended in another state."}, "notes": ["A learned potential took the relaxation's first steps, and DFT finished it. No distortion of lower symmetry was looked for, except any that an order of spins or orbitals brings, so the crystal may be unstable against one.", "The hull is built from a list of measured and predicted phases of these elements, in the same method. Most of those were relaxed by a learned potential and then loosely by DFT, which in a few left the potential's cell as it was.", "The states at the Fermi level are averaged over about 0.1 eV.", "A label such as Ba1 counts that element's sites, in the structure's order.", "The formation energy is relative to bcc Ba, fcc Sr (ferromagnetic in r²SCAN, unlike the real metal; the moments lower that metal by about 8 meV per Sr atom) and fcc Ca.", "Our list of phases has no other structure of this formula, so none was compared."], "caution": "Some of these results are doubtful; see the notes after them.", "values": {"formation_energy_eV_per_atom": 0.006, "energy_above_hull_meV_per_atom": 23, "cohesive_energy_eV_per_atom": 2.01, "band_gap_eV": 0.0, "states_at_fermi_level_per_eV_per_atom": 0.79, "unenhanced_sommerfeld_coefficient_mJ_per_K2_per_mol_of_atoms": 1.86, "density_g_per_cm3": 3.01, "volume_Å3_per_atom": 60.73, "magnetic_order": "ferromagnetic", "kind_of_order_is_decided_in_this_method": false, "net_moment_μB_per_formula_unit": 0.45, "dimensions_of_bonding": 3, "is_polar": false, "nearest_neighbours_Å": {"Ba–Ca": 4.16, "Ba–Sr": 4.24}, "neighbours": {"Ba1": "2 Ca at 4.16 Å, 2 Sr at 4.24 Å and 9 Ba at 4.40 to 4.94 Å", "Ba2": "3 Ca (2 at 4.20 and 1 at 4.22 Å), 1 Sr at 4.25 Å and 9 Ba at 4.39 to 4.94 Å", "Sr": "8 Ba (4 at 4.24 and 4 at 4.25 Å)", "Ca": "8 Ba (2 at 4.16, 4 at 4.20 and 2 at 4.22 Å)"}, "lowest_mixture_of_other_formulas": [{"formula": "Ba13Sr2", "space_group": "P-1", "share_of_atoms": 0.769, "formation_energy_eV_per_atom": -0.022, "structure_is_from": "Alexandria"}, {"formula": "Ca", "share_of_atoms": 0.222}, {"formula": "Sr", "share_of_atoms": 0.009}], "energy_above_that_mixture_meV_per_atom": 23}, "structure": {"cell": {"a": 6.923, "b": 15.192, "c": 20.785}, "sites": [["Ba", "8h", 0, 0.3394, 0], ["Ba", "16m", 0, 0.1562, 0.1698], ["Sr", "4a", 0, 0, 0], ["Ca", "8i", 0, 0, 0.3377]], "relaxed_in": "r²SCAN", "before_relaxation": {"source": "a calculated one from the Alexandria database", "space_group": "Fmmm", "cell": {"a": 6.756, "b": 15.122, "c": 20.271}, "sites": [["Ba", "8h", 0, 0.3393, 0], ["Ba", "16m", 0, 0.1569, 0.1688], ["Sr", "4a", 0, 0, 0], ["Ca", "8i", 0, 0, 0.3353]]}}, "notes_on_the_results": {"notes": ["The relaxed crystal is itself among the listed phases, one from Alexandria.", "The magnetic order is undecided, since no order with opposed spins was tried. DFT often gives a metal weak moments that the real one lacks, so this one's may not be real."]}, "run_times": {"relaxation_and_ground_state": ["The learned potential PET-MAD, first guess at the structure, which DFT may not use (9 atoms): 15 s on 4 vCPUs (AMD EPYC).", "r²SCAN single point, 4 runs (9 atoms): from 12 s (75 k-points, light settings) to 68 s (75 k-points, spin-polarised, light settings) on 4 vCPUs (AMD EPYC), summing to 2.7 min.", "r²SCAN relaxation, 4 runs (9 atoms): from 13 s (192 k-points, 2 steps) to 75 s (81 k-points, spin-polarised, 6 steps) on 16 vCPUs (AMD EPYC), summing to 2.5 min.", "r²SCAN single point with band energies (9 atoms, 192 k-points, bands at 95 k-points, spin-polarised): 52 s on 16 vCPUs (AMD EPYC).", "Together these used 66 vCPU-minutes."]}}